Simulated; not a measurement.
{"formula": "C13H13N5S", "space_group": "P-1", "property": "Bader charges", "method": {"name": "r²SCAN+rVV10, with Bader's analysis of the density", "program": "our DFT code", "known_error": "In our tests on over 100 crystals, our DFT code's and VASP's mean charges of an element differed by 0.01 e in the median, and by about 0.3 e at most, in perchlorates, where our DFT code's match a calculation with all the electrons."}, "notes": ["Sites are numbered by element in the order of the structure's list, and are given only where an element's atoms differ by 0.05 e or more.", "A Bader charge is not an oxidation state: in a salt it's usually smaller, and in an alloy it also counts how the atoms share the space.", "Our own script averages the atoms' charges, and gives any maximum of the density on a bond between two like atoms of a non-metal or metalloid to those atoms.", "The remaining notes are on the crystal's structure and ground state.", "In a crystal of molecules, the gap in r²SCAN+rVV10 was typically 35 to 45% narrower than by G₀W₀ in our tests."], "values": {"mean_charges_e": {"C": 0.35, "H": 0.17, "N": -1.37, "S": 0.11}, "charges_of_unlike_sites_e": {"C1": -0.03, "C2": -0.02, "C3": 0.53, "C4": 0.0, "C5": 1.02, "C6": 0.05, "C7": 0.96, "C8": 0.51, "C9": 1.05, "C10": 0.46, "C11": 0.0, "C12": 0.02, "C13": -0.01, "H1": 0.08, "H2": 0.09, "H3": 0.1, "H4": 0.07, "H5": 0.08, "H6": 0.1, "H7": 0.11, "H8": 0.55, "H9": 0.56, "H10": 0.15, "H11": 0.09, "H12": 0.1, "H13": 0.11, "N1": -1.33, "N2": -1.33, "N3": -1.38, "N4": -1.43, "N5": -1.37}, "mean_basin_volumes_Å3": {"C": 10.0, "H": 5.6, "N": 16.6, "S": 33.0}}, "structure": {"cell": {"a": 7.452, "b": 7.724, "c": 11.913, "alpha": 76.22, "beta": 75.11, "gamma": 79.78}, "sites": [["C", "2i", 0.0509, 0.0681, 0.1654], ["C", "2i", 0.0582, 0.1503, 0.2564], ["C", "2i", 0.1032, 0.16, 0.0497], ["C", "2i", 0.1179, 0.3176, 0.2287], ["C", "2i", 0.174, 0.3965, 0.1085], ["C", "2i", 0.193, 0.2911, 0.536], ["C", "2i", 0.2047, 0.3101, 0.6515], ["C", "2i", 0.3042, 0.7281, 0.3527], ["C", "2i", 0.3127, 0.6517, 0.9677], ["C", "2i", 0.3775, 0.6776, 0.7593], ["C", "2i", 0.3836, 0.8153, 0.951], ["C", "2i", 0.4429, 0.8393, 0.7395], ["C", "2i", 0.4457, 0.9087, 0.8377], ["H", "2i", 0.0052, 0.9367, 0.1846], ["H", "2i", 0.0176, 0.0839, 0.3485], ["H", "2i", 0.0467, 0.3139, 0.5293], ["H", "2i", 0.0988, 0.1057, 0.9746], ["H", "2i", 0.1247, 0.3873, 0.296], ["H", "2i", 0.2508, 0.1554, 0.5224], ["H", "2i", 0.2726, 0.3878, 0.4677], ["H", "2i", 0.2597, 0.6114, 0.1479], ["H", "2i", 0.2598, 0.4671, 0.888], ["H", "2i", 0.3705, 0.6118, 0.6901], ["H", "2i", 0.3845, 0.8637, 0.0289], ["H", "2i", 0.4932, 0.9114, 0.6502], ["H", "2i", 0.497, 0.0369, 0.8233], ["N", "2i", 0.1651, 0.3203, 0.0211], ["N", "2i", 0.2106, 0.3248, 0.7447], ["N", "2i", 0.2455, 0.5595, 0.0781], ["N", "2i", 0.3029, 0.6821, 0.2656], ["N", "2i", 0.3135, 0.5889, 0.8708], ["S", "2i", 0.302, 0.7894, 0.4747]], "relaxed_in": "r²SCAN+rVV10", "starting_structure": "a measured one from the Crystallography Open Database"}, "ground_state": {"method": "r²SCAN+rVV10", "program": "our DFT code", "energy_above_hull_meV_per_atom": 201, "magnetic_order": "none"}, "run_times": {"this_property": ["Our DFT code, r²SCAN+rVV10 single point with Bader charges (64 atoms, 75 k-points): 46 s on 16 vCPUs (AMD EPYC)."]}}